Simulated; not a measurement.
{"step": "AlH(CH3)F* → Al(CH3)F* + H*", "face": "IrAl(110)", "about": "Part of a network of reactions for the thermal atomic layer deposition of IrAl on itself. The slab was cut from the crystal at rev-vdW-DF2's lattice (a = 3.006 Å), and is 6.5 Å thick, with its lowest 50% of atoms held and Al and Ir outermost. In rev-vdW-DF2 it had the lowest surface energy, by only 1 to 3%, of 8 endings of 5 low-index faces that aren't polar, each in its smallest cell, at chemical potentials midway between those of the film's equilibria with its two neighbouring solids. In rev-vdW-DF2's tests of this slab with Cl, CO and an adatom, a finer k-mesh than the energies' moved an energy of adsorption by up to 0.04 eV (2.2%), a wider cell (where the site was the same) by 0.02 eV (1.0%), and more held layers by 0.08 eV (4.1%), where the percentages are of those energies' mean size.", "method": "Plane-wave PAW DFT in our DFT code. rev-vdW-DF2 made the structures and vibrations, from starts that learned potentials proposed, and r²SCAN+rVV10, optB88-vdW and RPBE are single points on those structures. optB88-vdW is close kin to rev-vdW-DF2, so their agreement shows little, and RPBE has no dispersion, so it binds large fragments too weakly. A star marks what is adsorbed. Each fragment is alone in its cell on a clean face, where a film that grows is crowded and rough. Energies are electronic, with no zero-point energy unless they say so. The slab is Al32Ir32, with its lowest 32 atoms held, in a cell of 1.02 nm² by 25 Å, with a dipole correction. Its k-mesh is 2×2 shifted for structures and 3×3 for energies, which are extrapolated from a Gaussian smearing of 0.2 eV. Each energy had a search for lower electronic states. rev-vdW-DF2's also tested for a magnet, and the other methods have spin only where it found one. Wavenumbers are with the slab held still, so by the reduced mass the stretch of a bond to one of its atoms is too low, by up to about half where that atom is much the lighter. Reactants and products are each at their lowest found, and apart, from runs that aren't among those timed here. Free molecules and solids were relaxed in rev-vdW-DF2 too, in cells and meshes of their own, and each method has one cutoff for them and the slab. Atoms count as bonded within 1.22 times the sum of their covalent radii plus 0.1 Å, and hollows of different stacking aren't told apart.", "search": "The learned potential PET-MAD began 18 scans and 40 guesses with the bonds half made, and refined the lowest, which it also tried at 24 other places. Another learned potential climbed from 32 copies of the lowest tops. DFT tried 2 of the lowest paths, and a lower one may exist. Moves between sites and conformers are taken to be faster than the step. One calculator jumped between all these structures, which is the likely cause of any warning on its trajectory's energy.", "known_errors": ["Against 15 barriers of small molecules on Ru, Rh, Ir and NiAl, derived from measurements (three are those of functionals that match molecular beams, one of them RPBE), the mean absolute error was 0.41 eV (46% of the mean size) in rev-vdW-DF2, 0.50 (55%) in r²SCAN+rVV10, 0.35 (39%) in optB88-vdW and 0.16 (18%) in RPBE. On average rev-vdW-DF2 put the 7 from the gas 0.56 eV (77%) too low, the 5 splittings on the surface 0.29 eV (31%) too low and the 3 recombinations 0.28 eV (22%) too high. In rev-vdW-DF2, 29 differences between them of over 0.2 eV (0.87 on average) were 58% off, and 86% had the right sign. So rev-vdW-DF2 missed our pass mark (0.2 eV and 25%, with differences under 50% off and 85% right in sign). RPBE met it. Trends between faces are barely tested. No measured case had a halogen, a precursor or a large ligand, or was on Mo or a silicide.", "In all 26 whole reactions that were checked against tabulated enthalpies (of metal halides, carbonyls and RuO₄), all four methods put the way from the gaseous precursor to the film too far uphill, by a mean 1.6 to 1.9 eV a molecule (47% to 57% of the mean size). Their spread doesn't show this error, and how it's shared among the steps is unknown.", "A random 162 steps were searched again on PET-MAD alone, about three times as hard and from another seed. In rev-vdW-DF2 its top was over 0.1 eV lower (about 14% of a typical barrier) in 24, and that much higher in 11. Only 10 of the lower ones were converged saddles that lead to the products, and those were at most 0.5 eV lower.", "As a test of the program alone, VASP made r²SCAN+rVV10 single points on the same structures for 1099 steps of smaller fragments without spin. Its barriers differed from our DFT code's by a mean 0.004 eV (0.6% of their mean size), and by at most 0.03."], "outcome": "In DFT a rough band between a minimum of the reactants and one of the products showed no saddle above both, so the top is the highest minimum on it.", "top_above_the_reactants_eV": {"rev-vdW-DF2": 0.21, "r²SCAN+rVV10": 0.25, "optB88-vdW": 0.24, "RPBE": 0.22, "range": "0.04 eV, 17% of their mean size (0.04 eV without RPBE)"}, "top_above_the_free_molecule_eV": {"rev-vdW-DF2": -2.94, "r²SCAN+rVV10": -3.37, "optB88-vdW": -2.85, "RPBE": -2.29, "range": "1.08 eV, 38% of their mean size (0.52 eV without RPBE)", "signs": "agree"}, "reaction_energy_eV": {"rev-vdW-DF2": 0.06, "r²SCAN+rVV10": 0.11, "optB88-vdW": 0.05, "RPBE": 0.06, "range": "0.06 eV, of values near zero (0.06 eV without RPBE)", "signs": "agree"}, "rates": {"about": "By transition-state theory, at kT/h over the highest in free energy of the top and the two sides, with no tunnelling, diffusion or count of equivalent paths. Where two fragments meet, a constant is per site, and is to be multiplied by both coverages. The adsorbate's atoms vibrate harmonically on a rigid slab, with imaginary modes and those under 50 cm⁻¹ raised to that, which understates the entropy of what is loosely bound.", "°C": [200, 300, 400], "forward": {"rev-vdW-DF2_zero_point_change_to_the_top_eV": -0.06, "rev-vdW-DF2_prefactor_over_the_top_at_300_°C_per_s": "2.3e+13", "log10_rate_constant_per_s": {"rev-vdW-DF2": [11.6, 12.0, 12.3], "r²SCAN+rVV10": [11.2, 11.7, 12.0], "optB88-vdW": [11.3, 11.8, 12.1], "RPBE": [11.6, 12.0, 12.3], "range": [0.4, 0.3, 0.3], "range_without_RPBE": [0.4, 0.3, 0.3]}}, "backward": {"rev-vdW-DF2_zero_point_change_to_the_top_eV": -0.03, "rev-vdW-DF2_prefactor_over_the_top_at_300_°C_per_s": "7.6e+12", "log10_rate_constant_per_s": {"rev-vdW-DF2": [11.5, 11.8, 12.0], "r²SCAN+rVV10": [11.7, 12.0, 12.2], "optB88-vdW": [11.2, 11.5, 11.8], "RPBE": [11.5, 11.8, 12.0], "range": [0.5, 0.5, 0.4], "range_without_RPBE": [0.5, 0.5, 0.4]}}, "from_the_gas": {"about": "Of an ideal gas that is trapped at every collision, and then either leaves or takes this step, on 15 sites a nm².", "collisions_per_site_and_s_at_10_Pa": [10000.0, 9300.0, 8600.0], "log10_chance_per_collision": {"rev-vdW-DF2": [0.0, 0.0, 0.0], "r²SCAN+rVV10": [0.0, 0.0, 0.0], "optB88-vdW": [0.0, 0.0, 0.0], "RPBE": [0.0, 0.0, 0.0], "range": [0.0, 0.0, 0.0], "range_without_RPBE": [0.0, 0.0, 0.0]}}}, "in_rev-vdW-DF2": {"apart": {"AlH(CH3)F*": "Al to 2 Al and 2 Ir; F to 1 Al; H to 1 Ir", "Al(CH3)F*": "Al to 2 Al and 2 Ir; F to 1 Al", "H*": "H to 1 Ir"}, "along_the_path": {"before": {"eV_against_the_top_on_the_structures_mesh": -0.25, "parting_Al1–H7_Å": 2.09, "bonded": "Al to 2 Al and 2 Ir; F to 1 Al; H to 1 Ir"}, "top": {"eV_against_the_top_on_the_structures_mesh": 0.0, "parting_Al1–H7_Å": 3.16, "bonded": "Al to 2 Al and 2 Ir; F to 1 Al; H to 2 Ir"}, "after": {"eV_against_the_top_on_the_structures_mesh": 0.0, "parting_Al1–H7_Å": 3.16, "bonded": "Al to 2 Al and 2 Ir; F to 1 Al; H to 2 Ir"}}, "at_the_top": {"bonds_to_the_slab_Å": {"Al1–Ir(s)": [2.52, 2.59], "Al1–Al(s)": [2.73, 3.02], "F6–Al(s)": [1.9], "H7–Ir(s)": [1.78, 1.95]}, "own_bonds_Å": {"Al1–C2": 1.95, "C2–H3": 1.1, "C2–H4": 1.1, "C2–H5": 1.1, "Al1–F6": 1.83}, "bader_charge_e": 0.31, "bader_charges_e": {"Al1": 2.16, "C2": -0.73, "H3": 0.01, "H4": 0.01, "H5": 0.01, "F6": -0.95, "H7": -0.19}, "work_function_eV": {"clean": 5.22, "with_it": 5.08}, "d_band_centre_of_the_bonded_atoms_when_clean_eV": -1.69, "largest_move_of_a_slab_atom_Å": 0.27, "wavenumbers_cm-1": "62 74 84 135 169 173 242 317 327 479 485 623 654 665 1174 1304 1393 1397 2934 3011 3014", "structure_Å": "Al1 0.00 0.00 1.91; C2 -0.74 0.47 3.66; H3 0.04 0.91 4.31; H4 -1.55 1.21 3.56; H5 -1.15 -0.42 4.16; F6 1.43 -1.13 2.11; H7 -1.61 -2.54 0.94; Al(s) -1.90 1.25 -0.08; Al(s) 1.72 -1.32 0.24; Ir(s) -1.02 -1.24 -0.12; Ir(s) 0.73 1.20 -0.18; Ir(s) -2.71 -3.66 -0.21"}}, "notes": ["Another path has a saddle in rev-vdW-DF2, at +0.73 eV from this top.", "No barrier was sought between the gas and its adsorbed state."], "notes_on_the_results": {"doubts": ["AlH(CH3)F* is 1.16 eV higher in rev-vdW-DF2 in the lowest pose found with no bond past the usual limit."]}, "run_times": ["a search for a fragment's poses with the learned potential PET-MAD (71 atoms): 293 s on 16 vCPUs (AMD EPYC).", "a search for a step's saddles with the learned potential PET-MAD (71 atoms): 825 s on 16 vCPUs (AMD EPYC).", "rev-vdW-DF2 search for a saddle and its ends in our DFT code, with the learned potential PET-MAD choosing the steps (71 atoms): 872 s on 16 vCPUs (AMD EPYC).", "rev-vdW-DF2 relaxation of a slab in our DFT code (64 atoms): 18 s on 16 vCPUs (AMD EPYC).", "rev-vdW-DF2 single point on a slab in our DFT code, with a search for lower electronic states, 3 runs (64 to 71 atoms): 13 to 331 s each on 16 vCPUs (AMD EPYC, Intel Xeon).", "r²SCAN+rVV10 single point on a slab in our DFT code, with a search for lower electronic states, 2 runs (64 to 71 atoms): 79 to 165 s each on 16 vCPUs (AMD EPYC, Intel Xeon).", "optB88-vdW single point on a slab in our DFT code, with a search for lower electronic states, 2 runs (64 to 71 atoms): 30 to 40 s each on 16 vCPUs (AMD EPYC).", "RPBE single point on a slab in our DFT code, with a search for lower electronic states, 2 runs (64 to 71 atoms): 19 to 29 s each on 16 vCPUs (AMD EPYC).", "searches for saddles and their ends with a learned potential, and not DFT (71 atoms): 6 s on one shared H100.", "rev-vdW-DF2 force constants of an adsorbate by finite differences in our DFT code, 2 runs (71 atoms): 283 to 839 s each on 16 vCPUs (AMD EPYC, Intel Xeon)."]}